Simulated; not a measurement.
{"formula": "MgGeP2", "space_group": "I-42d", "property": "piezoelectric response", "method": {"name": "r²SCAN, from the Berry phases and stresses of strained cells, the Born charges and the vibrations at Γ, at 0 K", "program": "dft", "known_error": "In our tests of r²SCAN on three crystals like wurtzite, d₃₃ was 2 to 20% from the measured one, and a soft crystal's coefficients, or those whose electrons' and atoms' parts largely cancel, can be much further off."}, "notes": ["The coefficients are the independent ones of one domain, in Voigt's notation, with x along a and y in the plane of a and b. e is for a held strain, and d for a free crystal.", "The remaining notes are on the crystal's structure and ground state.", "The gap in r²SCAN is typically 20 to 30% too narrow, by our tests."], "caution": "Some of these results are doubtful; see the notes after them.", "values": {"largest_longitudinal_e_C_per_m2": 0.16, "largest_longitudinal_d_pC_per_N": 1.7, "largest_shear_d_pC_per_N": 4.6, "size_of_hydrostatic_d_pC_per_N": 0.0, "largest_longitudinal_g_mV_m_per_N": 18.0, "largest_thickness_coupling_k2_percent": 0.2, "largest_shear_thickness_coupling_k2_percent": 0.5, "largest_clamped_film_e31f_C_per_m2": 0.19, "largest_harvesting_figure_GPa": 0.4, "e_C_per_m2": {"e14": 0.11, "e36": 0.19}, "d_pC_per_N": {"d14": 2.1, "d36": 4.6}, "elastic_constants_GPa": {"C11": 113, "C12": 51.0, "C13": 58.6, "C33": 86.5, "C44": 50.7, "C66": 41.3}}, "structure": {"cell": {"a": 5.766, "c": 10.611}, "sites": [["Mg", "4a", 0, 0, 0], ["Ge", "4b", 0, 0, 0.5], ["P", "8d", 0.2805, 0.25, 0.125]], "relaxed_in": "r²SCAN", "starting_structure": "a calculated one from the Materials Project"}, "ground_state": {"method": "r²SCAN", "program": "dft", "energy_above_hull_meV_per_atom": 4, "magnetic_order": "none"}, "notes_on_the_results": {"notes": ["The longitudinal e is largest in size along (x, y, z) = (0.58, 0.58, 0.58), at +0.16 C/m². Of that, −0.58 comes from the electrons with the atoms held, and +0.74 from the atoms' shifts.", "A plate's most nearly longitudinal thickness vibration has a coupling k² of up to 0.2%, with the plate's normal along (x, y, z) = (0.57, 0.57, 0.58). Along it, the static permittivity with the cell held is 10.6, and the stiffness against stretching is 135 GPa. A shear thickness vibration's k² is up to 0.5%, with the normal along (x, y, z) = (0.73, 0.00, 0.69).", "In a film that its substrate holds in the plane, the transverse coefficient e₃₁,f, which is the charge on its faces for a stretch in the plane, is up to 0.19 C/m² in size, with the film's normal along c. The harvesting figure e₃₁,f²/ε is up to 0.4 GPa, with the normal along c, where the film's relative permittivity is 11.0.", "In size, the largest longitudinal d is 1.7 pC/N, along (x, y, z) = (0.58, 0.58, 0.58). The largest voltage coefficient g of a plate with electrodes on its faces, which is d over the free crystal's permittivity, both along its normal, is 18.0 mV m/N, along (x, y, z) = (0.58, 0.58, 0.57). The largest shear coefficient of any cut is 4.6 pC/N in size, with the field along c, and the shear in the plane normal to the field. The crystal isn't polar, so an equal pressure on all sides gives no polarisation.", "The electrons' and the atoms' parts largely cancel, so e and the figures that follow from it are rough."]}, "run_times": {"this_property": ["r²SCAN DFPT Γ-point phonons, permittivity and Born charges with their ground state (8 atoms, 5×5×5 k-mesh, 6×6×6 k-mesh for the field's response in a reduced basis): 3.7 min on 16 vCPUs (Intel Xeon).", "r²SCAN single point with Berry-phase polarisation, 5 runs (8 atoms, 6×6×6 k-mesh): 22 to 33 s each on 4 vCPUs, summing to 2.3 min.", "Together these used 69 vCPU-minutes."]}}